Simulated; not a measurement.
{"formula": "Nb6RhZn", "space_group": "I4/mmm", "property": "optical response and colour of a metal", "method": {"name": "r²SCAN", "program": "dft", "known_error": "In our tests on 21 metals, its reflectance near 633 nm missed the measured one by 4 percentage points in the median, but by 19 to 28 in copper, TiN and AuAl₂, and in an earlier test by 38 in VN."}, "notes": ["The spectrum is that of independent particles, without local fields or spin–orbit coupling. The free electrons' damping isn't calculated, but taken as 0.1 eV. The transitions between bands are smeared by 0.1 eV, and their lifetimes, which would smooth peaks and dips, are left out.", "A reflectance is a flat surface's at normal incidence, and the colour is that of its mirror reflection in daylight. They and ε are means over polarisations. The film is free-standing and has that mean ε, and the sunlight is AM1.5G. The sphere is far smaller than the wavelength, and a value for a range is a mean over photon energy.", "The lowest plasmon is taken as the first energy at which ε₁ rises through zero with an ε₂ under 2, or under 5 if that zero is sharp. The strongest peak of energy loss can lie far higher. Over 8 eV ε₁ often grazes zero, so the plasmon can be many eV wide, and another zero could have counted. Its energy hasn't been tested against measurement."], "structure": {"cell": {"a": 4.688, "c": 12.403}, "sites": [["Nb", "4e", 0, 0, 0.2536], ["Nb", "8g", 0, 0.5, 0.1253], ["Rh", "2a", 0, 0, 0], ["Zn", "2b", 0, 0, 0.5]], "relaxed_in": "r²SCAN", "starting_structure": "a calculated one from the Alexandria database"}, "values": {"unscreened_plasma_energy_of_free_electrons_eV": 3.79, "least_unscreened_plasma_energy_over_polarisations_eV": 3.2, "polarisation_of_plasmon_and_onset": "across c", "lowest_plasmon_eV": 11.63, "interband_onset_eV": null, "reflectance_percent": {"450 nm": 60, "550 nm": 61, "633 nm": 63, "650 nm": 64}, "permittivity_at_633_nm": {"ε1": -5.0, "ε2": 31}, "interband_ε2": {"0.5 eV": 152, "0.75 eV": 78, "1 eV": 57, "1.25 eV": 42, "1.5 eV": 31, "2 eV": 29, "3 eV": 17, "5 eV": 13}, "plasmonic_quality_−ε1/ε2_at_633_nm": 0.16, "colour_CIELAB": {"L*": 83, "a*": -1, "b*": 2, "C*": 2}, "sunlight_absorbed_by_an_opaque_piece_percent": 34, "daylight_through_a_10_nm_film_percent": 14, "width_of_hyperbolic_range_eV": 0.0, "absorption_of_a_small_sphere_in_water_um2_per_um3": {"400 to 700 nm": 11, "700 to 1350 nm": 3.7}, "mean_interband_ε2_from_800_to_2500_nm": 64}, "ground_state": {"method": "r²SCAN", "program": "dft", "energy_above_hull_meV_per_atom": 97, "magnetic_order": "none"}, "notes_on_the_results": {"notes": ["The free electrons' plasma energy is 3.79 eV (4.0 across c and 3.2 along c). The plasmon is given for light polarised across c, where the crystal conducts best. With the transitions between bands, the lowest plasmon lies at 11.63 eV, where that polarisation's ε₁ rises through zero and ε₂, with the free electrons' part, is 1.5.", "For light polarised across c, the ε₂ of the transitions between bands is already over 1 at 0.3 eV, the lowest energy that is looked at, so no onset is given. A clear window, in which it stays under 1 just above the plasmon, is looked for only where the plasmon lies under 5 eV.", "The absorption of a small sphere of it in water has no strong, clear peak between 0.5 and 5 eV, but rises to 38 μm² per μm³ by 5 eV. The sphere's plasmon needs ε₁ near −3.5 and a small ε₂.", "From 1.54 eV to 1.80 eV, ε₁ is negative for one polarisation and positive for another, and that is the widest of several such stretches. But to count as hyperbolic it has to be larger in size than ε₂ in both, and no such range is 0.05 eV wide. Within that stretch it comes nearest at 1.74 eV, where ε is −0.83 + 34i across c and 0.80 + 34i along c."]}, "run_times": {"this_property": ["r²SCAN single point with independent-particle optics (8 atoms, 512 k-points, 131 bands, k·p interpolation between the k-points): 2.2 min on 4 vCPUs (Intel Xeon)."]}}